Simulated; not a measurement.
{"formula": "CaHfF6", "space_group": "Fm-3m", "property": "dielectric response", "method": {"name": "r²SCAN perturbation theory, at 0 K", "program": "dft", "known_error": "In our tests against measurements, in r²SCAN, electronic permittivities under 5, in transition metals' compounds, were typically 10% off (4 crystals), and static ones under 20 were 4% off (85, mostly measured at room temperature)."}, "notes": ["The indices and the reflectance, at normal incidence, hold well below the gap and above the vibrations, and the polarisability is by Clausius and Mossotti's relation.", "Tensors have x along a and y in the plane of a and b, and a Born tensor is that of the atom at its site's listed position, with a row for each direction of the field.", "The listed frequencies are harmonic, at Γ and transverse, with each degenerate set given once. Stability away from Γ wasn't calculated.", "The values leave out spin–orbit coupling.", "The remaining notes are on the crystal's structure and ground state.", "The gap of a halide in r²SCAN is typically 25 to 35% too narrow, by our tests."], "caution": "Some of these results are doubtful; see the notes after them.", "structure": {"cell": {"a": 8.506}, "sites": [["Ca", "4a", 0, 0, 0], ["Hf", "4b", 0.5, 0.5, 0.5], ["F", "24e", 0.2646, 0, 0]], "relaxed_in": "r²SCAN", "starting_structure": "a calculated one, made by putting other elements into a structure from the Materials Project or the Crystallography Open Database and relaxing it with the learned potential PET-OMat"}, "values": {"static_permittivity": 5.17, "electronic_permittivity": 1.88, "ionic_permittivity": 3.29, "refractive_index": 1.37, "principal_refractive_indices": [1.369, 1.369, 1.369], "birefringence": 0.0, "reflectance_below_the_gap": 0.024, "electronic_polarisability_Å3_per_formula_unit": 8.3, "static_permittivity_tensor": [[5.17, 0, 0], [0, 5.17, 0], [0, 0, 5.17]], "electronic_permittivity_tensor": [[1.88, 0, 0], [0, 1.88, 0], [0, 0, 1.88]], "born_charges_e": [{"site": "Ca", "mean": 2.55}, {"site": "Hf", "mean": 4.43}, {"site": "F", "mean": -1.16, "tensor": [[-2.23, 0, 0], [0, -0.63, 0], [0, 0, -0.63]]}], "infrared_active_frequencies_cm-1": [169, 264, 486], "permittivity_that_each_adds": [2.23, 0.2, 0.86], "other_optical_frequencies_cm-1": [18, 114, 231, 512, 640], "highest_polar_longitudinal_frequency_cm-1": 600}, "ground_state": {"method": "r²SCAN", "program": "dft", "energy_above_hull_meV_per_atom": 26, "magnetic_order": "none"}, "notes_on_the_results": {"notes": ["Of the 3.29 that the ions add to the mean permittivity, 2.23 comes from the vibration at 169 cm⁻¹ (kinetic energy 76% F and 15% Hf) and 0.86 from that at 486 cm⁻¹ (89% F and 10% Hf). The polar vibrations' mean frequency, weighted by what each adds and taken over inverse squares, is 197 cm⁻¹.", "The lowest optical vibration's kinetic energy is 100% F, and the highest one's 100% F.", "The lowest frequency is too near zero to tell whether the crystal would distort, since for such a vibration a real one under 20 cm⁻¹ can't be told from an imaginary one.", "The structure's symmetry forbids piezoelectricity.", "The remaining notes are on the crystal's structure and ground state.", "Another structure of this formula, one from our own calculations in space group P4_2/m, lies 20 meV per atom below the crystal."]}, "run_times": {"this_property": ["r²SCAN DFPT Γ-point phonons, permittivity and Born charges with their ground state (8 atoms, 4×4×4 k-mesh, further k-points of its own for the field's response): 48 s on 4 vCPUs (Intel Xeon)."]}}